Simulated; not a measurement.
{"formula": "Y4Al5Si6", "space_group": "Cmc2_1", "property": "Bader charges", "method": {"name": "r²SCAN, with Bader's analysis of the density", "program": "our DFT code", "known_error": "In our tests on over 100 crystals, our DFT code's and VASP's mean charges of an element differed by 0.01 e in the median, and by about 0.3 e at most, in perchlorates, where our DFT code's match a calculation with all the electrons."}, "notes": ["Sites are numbered by element in the order of the structure's list, and are given only where an element's atoms differ by 0.05 e or more.", "A Bader charge is not an oxidation state: in a salt it's usually smaller, and in an alloy it also counts how the atoms share the space.", "Our own script averages the atoms' charges, and gives any maximum of the density on a bond between two like atoms of a non-metal or metalloid to those atoms.", "Electrons between the atoms, as in an electride, count as an atom's unless the density has a maximum there."], "values": {"mean_charges_e": {"Y": 1.58, "Al": 1.54, "Si": -2.34}, "charges_of_unlike_sites_e": {"Y1": 1.61, "Y2": 1.51, "Y3": 1.61, "Y4": 1.59, "Al1": 1.7, "Al2": 1.49, "Al3": 1.5, "Al4": 1.53, "Al5": 1.47, "Si1": -2.41, "Si2": -2.66, "Si3": -2.64, "Si4": -2.51, "Si5": -1.77, "Si6": -2.02}, "mean_basin_volumes_Å3": {"Y": 16.0, "Al": 9.5, "Si": 30.8}}, "structure": {"cell": {"a": 4.148, "b": 18.884, "c": 15.138}, "sites": [["Y", "4a", 0, 0.0142, 0], ["Y", "4a", 0, 0.0374, 0.2678], ["Y", "4a", 0, 0.1661, 0.8099], ["Y", "4a", 0, 0.1809, 0.4466], ["Al", "4a", 0, 0.1491, 0.1274], ["Al", "4a", 0, 0.3037, 0.1207], ["Al", "4a", 0, 0.3413, 0.7805], ["Al", "4a", 0, 0.3566, 0.4777], ["Al", "4a", 0, 0.4419, 0.1848], ["Si", "4a", 0, 0.1121, 0.6213], ["Si", "4a", 0, 0.2151, 0.9913], ["Si", "4a", 0, 0.2278, 0.2595], ["Si", "4a", 0, 0.4296, 0.6296], ["Si", "4a", 0, 0.4279, 0.9057], ["Si", "4a", 0, 0.4459, 0.3539]], "relaxed_in": "r²SCAN", "starting_structure": "a calculated one from the Alexandria database"}, "ground_state": {"method": "r²SCAN", "program": "our DFT code", "energy_above_hull_meV_per_atom": 84, "magnetic_order": "none"}, "run_times": {"this_property": ["Our DFT code, r²SCAN single point with Bader charges (30 atoms, 160 k-points): 85 s on 16 vCPUs (Intel Xeon)."]}}